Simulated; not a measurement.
{"formula": "Sr3Si2As4", "space_group": "C2/c", "property": "doping limits", "method": {"name": "r²SCAN+rVV10 supercells of the charged native defects, at one k-point, corrected for their size, and set against HSE06's band edges", "program": "VASP 6.6.1, with our DFT code for the band edges and the permittivity, and pydefect 0.10.1 for the correction", "known_error": "Where two crystals' limits differed by 0.75 eV or more, the one with the lower value had reached the higher measured carrier density in 26 of 26 p-type pairs, mostly against three oxides, and 36 of 47 n-type ones, and in wide gaps the limits can be too hopeful by 0.7 eV or more."}, "notes": ["A limit is the Fermi level at which the first of these native defects costs nothing, and says nothing of whether a dopant dissolves or is shallow.", "The remaining notes are on the crystal's structure and ground state.", "The gap in r²SCAN+rVV10 is typically 20 to 30% too narrow, by our tests."], "values": {"host_band_gap_eV": 1.49, "p_type_limit_above_valence_band_eV": -0.31, "n_type_limit_below_conduction_band_eV": -0.58, "growth_for_these_limits": "the best for each doping"}, "structure": {"cell": {"a": 9.197, "b": 16.824, "c": 7.373, "beta": 122.49}, "sites": [["Sr", "4e", 0, 0.0582, 0.25], ["Sr", "4e", 0, 0.5655, 0.25], ["Sr", "4e", 0, 0.8136, 0.25], ["Si", "8f", 0.1514, 0.3209, 0.3441], ["As", "8f", 0.245, 0.4334, 0.2523], ["As", "8f", 0.2467, 0.1968, 0.2816]], "relaxed_in": "r²SCAN+rVV10", "starting_structure": "a measured one from the Crystallography Open Database"}, "ground_state": {"method": "r²SCAN+rVV10", "program": "our DFT code", "energy_above_hull_meV_per_atom": 0, "magnetic_order": "none"}, "notes_on_the_results": {"notes": ["The limits are from vacancies of Sr, Si and As; interstitial Sr, Si and As; the antisites Sr on Si, Sr on As, Si on Sr, Si on As, As on Sr and As on Si. Net charges are in brackets, with any spin. The elements' usual charges are no guide here, so each is taken with its electrons paired at growing charges of both signs, up to one that is too great for it, and beyond 4 only as far as its ions' full charges lead. One that involves only Sr keeps its usual charge, though. Unpaired electrons are tried where one of those states has a level for them. A listed state needn't be the defect's stable one anywhere in the gap, and at a high charge may include carriers that the host traps beside it. A defect that rebuilds its bonds in a way that wasn't calculated may cost less, which would make a limit too hopeful. The supercell has 54 atoms, and its images lie 10.5 Å apart. There, at one mean-value k-point, away from Γ, VASP relaxed 205 defect structures with PBEsol, and then, with r²SCAN+rVV10, each defect's best at each charge that it held. A relaxation stops, often at its first step in the second functional, once it is predicted to gain under 4 meV more in the first or 8 meV in the second, and that gain is counted. One that runs out of steps may have up to 50 meV left. The size correction (after Kumagai and Oba) uses a static permittivity of 13.2 to 15.1 by axis.", "Aligned by the mean electrostatic potential, HSE06's valence-band top lies 0.21 eV below r²SCAN+rVV10's, and its conduction-band bottom 0.12 eV above r²SCAN+rVV10's, whose gap is 1.16 eV with the supercell's settings. The chemical potentials are bounded by the crystal's competing phases, calculated in our DFT code with r²SCAN+rVV10 at 0 K. Any lower form of its own formula is ignored.", "p-type limit: −0.31 eV, counted from the valence-band top into the gap, and so inside the band. Only with the Fermi level there would interstitial Si (4+), As on Si (+) and the Si vacancy (2+) cost nothing. This is in the growth that favours p-type doping most, with chemical potentials, counted from the elements at 0 K, of −2.25 eV for Sr, −0.21 eV for Si and −0.48 eV for As, in equilibrium with solid Sr₄SiAs₄ from the Materials Project.", "In that growth, with the Fermi level at the valence-band top, the formation energies, in the order in which the donors would pin it, are 1.24 eV for interstitial Si (4+), 0.31 eV for As on Si (+), 0.62 eV for the Si vacancy (2+), 1.28 eV for the As vacancy (3+), 1.38 eV for interstitial Si (3+, spin 1/2), 1.51 eV for Sr on Si (3+, spin 1/2), 2.71 eV for Sr on As (5+), 2.86 eV for Si on As (5+), 2.34 eV for Sr on Si (4+), 1.22 eV for the As vacancy (2+, spin 1/2), 1.89 eV for interstitial As (3+), 2.54 eV for interstitial As (4+, spin 1/2), 1.28 eV for Sr on Si (2+), 2.64 eV for Si on As (4+, spin 1/2), 2.79 eV for Sr on As (4+, spin 1/2), 2.18 eV for Si on As (3+), 1.48 eV for Si on Sr (2+), 1.67 eV for interstitial Si (2+), 3.36 eV for the Si vacancy (4+), 2.55 eV for Sr on As (3+), 1.81 eV for interstitial As (2+, spin 1/2), 2.23 eV for Si on As (2+, spin 1/2), 1.12 eV for the As vacancy (+), 2.85 eV for interstitial Sr (2+), 1.46 eV for As on Sr (+), 1.53 eV for the Si vacancy (+, spin 1/2), 3.16 eV for Sr on As (2+, spin 1/2), 1.94 eV for interstitial As (+), 2.04 eV for Si on Sr (+, spin 1/2), 2.35 eV for Si on As (+), 2.55 eV for interstitial Si (+, spin 1/2), 3.91 eV for Sr on As (+) and 4.28 eV for interstitial Sr (+, spin 1/2). Where a defect costs more at a greater charge, by these energies it never takes that charge with the Fermi level in the gap. Interstitial Si (4+) has 4 As at 2.39 to 2.47 Å and 1 Si at 2.70 Å.", "n-type limit: −0.58 eV, counted from the conduction-band bottom into the gap, and so inside the band. Only with the Fermi level there would the Si vacancy (4−) and Si on As (−) cost nothing. This is in the growth that favours n-type doping most, with chemical potentials, counted from the elements at 0 K, of −2.04 eV for Sr, 0.00 eV for Si and −0.74 eV for As, in equilibrium with elemental Si and solid Sr₄SiAs₄ from the Materials Project.", "In that growth, with the Fermi level at the conduction-band bottom, the formation energies, in the order in which the acceptors would pin it, are 2.32 eV for the Si vacancy (4−), 0.58 eV for Si on As (−), 1.24 eV for the Sr vacancy (2−), 1.95 eV for the Si vacancy (3−, spin 1/2), 1.82 eV for the Si vacancy (2−), 3.44 eV for As on Sr (3−), 2.36 eV for Sr on Si (2−), 5.75 eV for interstitial Si (4−), 1.58 eV for Sr on Si (−, spin 1/2), 3.22 eV for As on Sr (2−, spin 1/2), 4.93 eV for interstitial Si (3−, spin 1/2), 1.69 eV for As on Si (−), 3.53 eV for interstitial Si (2−), 1.99 eV for interstitial As (−), 2.14 eV for the As vacancy (−), 2.25 eV for the Si vacancy (−, spin 1/2), 2.45 eV for the Sr vacancy (−, spin 1/2), 2.94 eV for As on Sr (−) and 3.50 eV for interstitial Si (−, spin 1/2). Where a defect costs more at a greater charge, by these energies it never takes that charge with the Fermi level in the gap. Around the Si vacancy (4−), one Si atom nearby moves 1.2 Å, to lie between two empty sites, and then has 3 As at 2.61 to 2.99 Å.", "The Si vacancy (3+), Si on Sr (4+), Si on Sr (3+), Si on As (7+), Si on As (6+), As on Sr (3+), As on Sr (2+), As on Si (3+) and As on Si (2+) are left out, since each doesn't hold that charge here, and takes electrons from the valence band or from distant atoms. The As vacancy (3−), the As vacancy (2−), interstitial As (3−), interstitial As (2−), Sr on Si (4−), Sr on Si (3−), Sr on As (−), Si on Sr (2−), Si on Sr (−), Si on As (3−), Si on As (2−), As on Sr (5−), As on Sr (4−), As on Si (3−) and As on Si (2−) are left out, since each doesn't hold that charge here, and gives electrons to the conduction band or to distant atoms. Whether a defect holds a charge was tested only in PBEsol or r²SCAN, so a state that is left out might be held with the Fermi level between r²SCAN's band edge and HSE06's. Both limits lie beyond r²SCAN's own band edges, so such a state could pin the Fermi level sooner. A hole or an electron in a wide orbital that is made of a band's own states is taken to move with that band's edge from r²SCAN to HSE06. The formation energies above include that change, which is 0.12 eV for interstitial Sr (+, spin 1/2), 0.21 eV for interstitial As (4+, spin 1/2), 0.42 eV for Sr on Si (4+), 0.42 eV for Si on As (+), 0.21 eV for Si on As (2+, spin 1/2), 0.21 eV for the Sr vacancy (−, spin 1/2), 0.25 eV for interstitial Si (4−), 0.12 eV for interstitial Si (3−, spin 1/2) and 0.12 eV for As on Sr (2−, spin 1/2)."]}, "run_times": {"this_property": ["Our DFT code, r²SCAN single point (18 atoms, 3×3×3 k-mesh): 10 s on 4 vCPUs (AMD EPYC).", "Our DFT code, r²SCAN single point (18 atoms, 90 k-points): 10 s on 16 vCPUs (AMD EPYC).", "Our DFT code, r²SCAN single point with band energies (18 atoms, 3×3×3 k-mesh, bands at 66 k-points): 15 s on 16 vCPUs (AMD EPYC).", "Our DFT code, r²SCAN single point with band energies, 2 runs (18 atoms): 11 s (3×3×3 k-mesh, bands at 5 k-points) and 20 s (40 k-points, bands at 4 k-points) on 4 vCPUs (AMD EPYC).", "Our DFT code, HSE06 single point with band energies (18 atoms, 36 k-points, bands at 5 k-points): 3.0 min on 32 vCPUs (AMD EPYC).", "Our DFT code, r²SCAN DFPT Γ-point phonons, permittivity and Born charges with their ground state (18 atoms, 48 k-points, further k-points of its own for the field's response): 3.0 min on 16 vCPUs (AMD EPYC).", "pydefect, finite-size charge corrections, 259 runs: 2 to 6 s each on 4 vCPUs, summing to 14 min.", "Its runs, timed or not, include those on the perfect crystal, and any on an element, but not those behind its hull of competing phases."]}}